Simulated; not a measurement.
{"formula": "AcNiPuS4", "space_group": "P-1", "property": "orbital make-up of the electronic states", "method": {"name": "r²SCAN, with Löwdin's projections of the states", "program": "our DFT code", "known_error": "In our tests on 61 crystals, our DFT code and VASP agreed within 0.05 eV on a centre and 1 point on a share nine times in ten, but another choice of orbitals often changes a share by 10 to 60% of itself, and typically moves a centre by 0.1 eV, or by 0.3 for an early metal's d and 0.7 for a metal's p."}, "notes": ["Our DFT code projects the states on free atoms' orbitals, made orthogonal by Löwdin's method, and our own script averages over energy, so counts and shares are approximate.", "A shell's centre is the mean energy of the middle 80% of its filled states, over all its element's atoms, and its marks are the means around their 10% and 90% points. Its count includes its share of the bonds, so a formally empty shell has one too.", "In reality the 5f states of Pu are much changed by spin–orbit coupling and by correlation, which are left out, so their figures are only a rough guide.", "The shares of the highest filled and the lowest empty state are means over any states that are degenerate with them. Those within 0.3 eV can differ, since a flatter band nearby can outweigh that state.", "The rest of the states lies in shells that aren't named, such as most elements' outer s, or in no orbital, as between the atoms. Most metals' empty p shells aren't projected on, so their neighbours' counts and shares take in part of that weight.", "The d shells of Ac and Pu are wide enough to take in part of the neighbours' states, so their weight in the filled states can be too high.", "The f shell of Ac is empty in the free atom, so its count is mixed in from other states, and its weight in the filled states depends much on the projection.", "The remaining notes are on the crystal's structure and ground state.", "A partly filled 5f shell has several states in r²SCAN, and a calculation can end in one that is up to 0.1 eV per atom above the lowest, with another gap and another ranking of the magnetic orders. An order of the 5f electrons can distort a crystal far more here than it really does: in our tests it strained a cubic one by 3.5%.", "r²SCAN puts the filled 5f levels of plutonium too high and the empty ones too low, so the real gap may be much wider than r²SCAN's.", "r²SCAN can choose the wrong magnetic order, or give one to a crystal that really has none."], "caution": "The crystal's structure or ground state is in some doubt; see the notes after the results.", "values": {"filled_shells": {"Ni 3d": {"electrons_per_atom": 8.6, "centre_eV": -2.37, "lower_mark_eV": -4.3, "upper_mark_eV": -0.7}, "Ac 6d": {"electrons_per_atom": 1.8, "centre_eV": null, "lower_mark_eV": null, "upper_mark_eV": -1.4}, "Ac 5f": {"electrons_per_atom": 0.4, "centre_eV": -2.73, "lower_mark_eV": -4.8, "upper_mark_eV": -0.7}, "Pu 6d": {"electrons_per_atom": 2.2, "centre_eV": null, "lower_mark_eV": null, "upper_mark_eV": -1.4}, "Pu 5f": {"electrons_per_atom": 5.2, "centre_eV": -1.32, "lower_mark_eV": -2.6, "upper_mark_eV": -0.4}, "S 3p": {"electrons_per_atom": 4.6, "centre_eV": -3.27, "lower_mark_eV": -5.0, "upper_mark_eV": -1.1}}, "shares_within_0.3_eV_of_the_valence_band_top_percent": {"Pu 5f": 40, "Ni 3d": 28, "S 3p": 22, "Pu 6d": 4, "Ac 6d": 2, "Ac 5f": 1, "the rest": 3}, "shares_within_0.3_eV_of_the_conduction_band_bottom_percent": {"Pu 5f": 67, "Ni 3d": 14, "S 3p": 12, "Pu 6d": 3, "Ac 6d": 2, "Ac 5f": 1, "the rest": 2}, "shares_of_the_highest_filled_state_percent": {"S 3p": 46, "Ni 3d": 28, "Pu 5f": 16, "Pu 6d": 3, "Ac 5f": 3, "Ac 6d": 1, "the rest": 3}, "shares_of_the_lowest_empty_state_percent": {"Pu 5f": 65, "Ni 3d": 16, "S 3p": 8, "Pu 6d": 5, "Ac 6d": 3, "Ac 5f": 1, "the rest": 3}}, "structure": {"cell": {"a": 6.243, "b": 6.446, "c": 8.177, "alpha": 71.98, "beta": 89.82, "gamma": 87.17}, "sites": [["Ni", "2i", 0.2491, 0.2433, 0.1787], ["Ac", "2i", 0.2492, 0.7453, 0.5628], ["Pu", "2i", 0.2825, 0.763, 0.0566], ["S", "2i", 0.0001, 0.0019, 0.7724], ["S", "2i", 0.2452, 0.424, 0.372], ["S", "2i", 0.2657, 0.4308, 0.905], ["S", "2i", 0.4882, 0.0157, 0.7547]], "relaxed_in": "r²SCAN", "starting_structure": "a calculated one from the Alexandria database"}, "ground_state": {"method": "r²SCAN", "program": "our DFT code", "energy_above_hull_meV_per_atom": 70, "magnetic_order": "antiferromagnetic"}, "notes_on_the_results": {"notes": ["Part of Ac 6d lies far down, among the s bands, which pull its lower mark down to −13.0 eV, and can pull its centre too, which comes out at −4.88 eV, so neither is given as a value.", "Part of Pu 6d lies far down, among the s bands, which pull its lower mark down to −13.1 eV, and can pull its centre too, which comes out at −5.30 eV, so neither is given as a value.", "Energies are from the valence-band top, and states are counted down to −12 eV, or −17 for Ac 6d, Pu 6d and S 3p. A shell may have gaps between its marks, so its centre is a mean and needn't be a level. Weight in a distant band can pull a mark far out, and the centre too.", "The remaining notes are on the crystal's structure and ground state.", "The crystal's relaxation began in space group P2_1/m with 14 atoms in the primitive cell, and didn't keep that symmetry.", "The ground state's moments on plutonium are the spins alone, without the orbital moments that spin–orbit coupling brings. The real moments on plutonium, and their order, may be quite different, or they may vanish.", "The ground state's band edges weren't searched for again with spin–orbit coupling, so its gap with that may be too wide."]}, "run_times": {"this_property": ["Our DFT code, r²SCAN single point with density of states (28 atoms, 60 k-points, 315-point k-mesh for the density of states, spin-polarised): 14 min on 32 vCPUs (Intel Xeon)."]}}